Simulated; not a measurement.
{"formula": "Y8Ru3Pt2", "space_group": "Cmmm", "property": "relaxed structure and formation energy", "method": {"name": "r²SCAN", "program": "dft", "known_error": "On alloys and other crystals with few anions or none in our tests, it missed measured formation enthalpies by 0.05 eV per atom and volumes by 1.5% on average. Its competing phases and elements may have used any of our builds. Put on one zero, their energies agreed within 0.13 meV per atom in nine of ten, but about one magnetic run in fifty ended in another state."}, "notes": ["A learned potential took the relaxation's first steps, and DFT finished it. No distortion of lower symmetry was looked for, except any that an order of spins or orbitals brings, so the crystal may be unstable against one.", "The values with spin–orbit coupling rest on a further run, with no atom moved. All the others leave it out.", "The hull is built from a list of measured and predicted phases of these elements, in the same method. Most of those were relaxed by a learned potential and then loosely by DFT, which in a few left the potential's cell as it was.", "In our tests the cohesive energies of 22 transition metals missed by 0.4 eV per atom on average, and a compound carries its elements' errors in proportion.", "The states at the Fermi level are averaged over about 0.1 eV.", "A label such as Y1 counts that element's sites, in the structure's order.", "The formation energy is relative to hcp Y (ferromagnetic in r²SCAN, unlike the real metal; the moments lower that metal by about 40 meV per Y atom), hcp Ru and fcc Pt.", "Our list of phases has no other structure of this formula, so none was compared."], "values": {"formation_energy_eV_per_atom": -0.621, "energy_above_hull_meV_per_atom": 23, "cohesive_energy_eV_per_atom": 5.48, "band_gap_eV": 0.0, "states_at_fermi_level_per_eV_per_atom": 0.52, "unenhanced_sommerfeld_coefficient_mJ_per_K2_per_mol_of_atoms": 1.23, "density_g_per_cm3": 7.34, "volume_Å3_per_atom": 24.45, "magnetic_order": "none", "formation_energy_with_spin_orbit_eV_per_atom": -0.614, "band_gap_with_spin_orbit_eV": 0.0, "states_at_fermi_level_with_spin_orbit_per_eV_per_atom": 0.56, "dimensions_of_bonding": 3, "is_polar": false, "nearest_neighbours_Å": {"Y–Ru": 2.91, "Y–Pt": 2.98}, "neighbours": {"Y1": "2 Ru at 2.92 Å, 2 Pt at 3.00 Å and 6 Y (1 at 3.26, 4 at 3.41 and 1 at 3.54 Å)", "Y2": "4 Ru (2 at 2.92 and 2 at 2.93 Å), 2 Pt at 2.98 Å and 6 Y (1 at 3.32, 4 at 3.41 and 1 at 3.54 Å)", "Y3": "3 Ru at 2.91 Å, 2 Pt at 3.00 Å and 6 Y (1 at 3.27, 4 at 3.41 and 1 at 3.56 Å)", "Ru1": "8 Y (4 at 2.91 and 4 at 2.93 Å), 4 Ru at 3.40 Å and 2 Pt at 3.41 Å", "Ru2": "8 Y (4 at 2.91 and 4 at 2.92 Å) and 2 Ru at 3.40 Å", "Pt": "8 Y (2 at 2.98 and 6 at 3.00 Å) and 1 Ru at 3.41 Å"}, "lowest_mixture_of_other_formulas": [{"formula": "Y7Ru3", "space_group": "Pnma", "share_of_atoms": 0.47, "formation_energy_eV_per_atom": -0.326, "structure_is_by_analogy": true}, {"formula": "Y2RuPt", "space_group": "P4/mmm", "share_of_atoms": 0.359, "formation_energy_eV_per_atom": -0.85, "structure_is_from": "Alexandria"}, {"formula": "Y5Pt3", "space_group": "P4/ncc", "share_of_atoms": 0.171, "formation_energy_eV_per_atom": -1.088, "structure_is_from": "Alexandria"}], "energy_above_that_mixture_meV_per_atom": 23}, "structure": {"cell": {"a": 9.641, "b": 13.674, "c": 4.823}, "sites": [["Y", "4i", 0, 0.1193, 0], ["Y", "4i", 0, 0.3785, 0], ["Y", "8q", 0.2499, 0.1197, 0.5], ["Ru", "2c", 0.5, 0, 0.5], ["Ru", "4g", 0.2512, 0, 0], ["Pt", "4j", 0, 0.2504, 0.5]], "relaxed_in": "r²SCAN", "before_relaxation": {"source": "a calculated one from the Alexandria database", "space_group": "Cmmm", "cell": {"a": 9.68, "b": 13.756, "c": 4.84}, "sites": [["Y", "4i", 0, 0.1196, 0], ["Y", "4i", 0, 0.3784, 0], ["Y", "8q", 0.2496, 0.12, 0.5], ["Ru", "2c", 0.5, 0, 0.5], ["Ru", "4g", 0.2508, 0, 0], ["Pt", "4j", 0, 0.25, 0.5]]}}, "notes_on_the_results": {"notes": ["No lower state came from starting with parallel spins."]}, "run_times": {"relaxation_and_ground_state": ["The learned potential PET-MAD, first guess at the structure, which DFT may not use (13 atoms): 15 s on 4 vCPUs (AMD EPYC).", "r²SCAN single point, 2 runs (13 atoms): 15 s (120 k-points, light settings) and 18 s (32 k-points, spin-polarised) on 4 vCPUs (AMD EPYC).", "r²SCAN single point, 3 runs (13 atoms): from 11 s to 11 s (both of those: 120 k-points, spin-polarised, light settings) on 16 vCPUs (AMD EPYC), summing to 33 s.", "r²SCAN relaxation (13 atoms, 120 k-points, 6 steps): 16 s on 16 vCPUs (AMD EPYC).", "r²SCAN single point with band energies (13 atoms, 128 k-points, bands at 137 k-points): 11 s on 16 vCPUs (AMD EPYC).", "r²SCAN single point with density of states (13 atoms, 54 k-points, 432-point k-mesh for the density of states): 12 s on 16 vCPUs (AMD EPYC).", "r²SCAN+SOC single point with density of states (13 atoms, 54 k-points, 432-point k-mesh for the density of states): 33 s on 16 vCPUs (AMD EPYC).", "Together these used 31 vCPU-minutes."]}}